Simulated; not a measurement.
{"formula": "K2PtTe2", "space_group": "Immm", "property": "Seebeck coefficient against doping and temperature", "of": {"carriers": "holes"}, "method": {"name": "Boltzmann equation at a constant relaxation time, on HSE06's bands with spin–orbit coupling", "program": "The DFT code and BoltzTraP2 26.3.1", "known_error": "In our tests on 16 doped crystals with gaps under 1 eV in r²SCAN, it missed 66 measured coefficients by 20 μV/K in the median, and nine in ten by under 70. Our tests had bands that were fitted to HSE06's levels at fewer k-points."}, "notes": ["Each mass is that of one parabolic band with as many holes and the same conductivity or Seebeck coefficient.", "While one sign of carrier conducts, the coefficient depends on how the relaxation time changes with energy, and not on its length. The second set of values has scattering in proportion to the density of states, which in doped crystals missed measurements by more, nearly always falling short, and sometimes had the wrong sign.", "Doping only moves the Fermi level in the static crystal's bands, which is crude at 10²¹ per cm³. Phonon drag and polarons are left out, and whether the crystal can be so doped or so heated isn't calculated.", "The remaining notes are on the crystal's structure and ground state.", "Without spin–orbit coupling, a narrow gap in r²SCAN+rVV10 of a compound of Sb, Te, Hg or Tl can be too wide as well as too narrow."], "caution": "Some of these results are doubtful; see the notes after them.", "values": {"net_doping_per_cm3": [1e+18, 1e+19, 1e+20, 1e+21], "seebeck_coefficient_microvolt_per_K": {"300 K": [543, 347, 167, 42], "600 K": [637, 439, 247, 98], "900 K": [694, 502, 307, 141]}, "seebeck_coefficient_with_scattering_by_density_of_states_microvolt_per_K": {"300 K": [475, 280, 116, -6], "600 K": [580, 382, 194, 27], "900 K": [628, 436, 241, 63]}, "seebeck_coefficient_by_axis_microvolt_per_K": {"a": {"300 K": [548, 353, 179, 90], "600 K": [692, 494, 306, 169], "900 K": [767, 580, 386, 209]}, "b": {"300 K": [543, 347, 166, 22], "600 K": [624, 426, 231, 60], "900 K": [667, 472, 275, 95]}, "c": {"300 K": [470, 272, 75, 225], "600 K": [642, 446, 285, 250], "900 K": [802, 608, 422, 251]}}, "conductivity_over_relaxation_time_1e18_per_ohm_m_s": {"300 K": [0.05, 0.49, 4.6, 32], "600 K": [0.041, 0.41, 4.0, 30], "900 K": [0.034, 0.34, 3.3, 27]}, "conductivity_over_relaxation_time_by_axis_1e18_per_ohm_m_s": {"a": {"300 K": [0.023, 0.23, 2.2, 27], "600 K": [0.024, 0.24, 2.4, 30], "900 K": [0.027, 0.27, 2.8, 32]}, "b": {"300 K": [0.12, 1.2, 12, 70], "600 K": [0.099, 0.99, 9.4, 60], "900 K": [0.075, 0.74, 7.1, 48]}, "c": {"300 K": [0.0014, 0.013, 0.085, 0.45], "600 K": [0.00073, 0.0072, 0.062, 0.84], "900 K": [0.00082, 0.0082, 0.082, 1.1]}}, "undoped_seebeck_coefficient_microvolt_per_K": {"600 K": -312, "900 K": -279}, "undoped_seebeck_coefficient_with_scattering_by_density_of_states_microvolt_per_K": {"600 K": -266, "900 K": -351}, "undoped_seebeck_coefficient_by_axis_microvolt_per_K": {"a": {"600 K": -879, "900 K": -554}, "b": {"600 K": 104, "900 K": -46}, "c": {"600 K": -49, "900 K": 309}}, "undoped_conductivity_over_relaxation_time_1e18_per_ohm_m_s": {"600 K": 2.4e-05, "900 K": 0.0037}, "undoped_conductivity_over_relaxation_time_by_axis_1e18_per_ohm_m_s": {"a": {"600 K": 3.1e-05, "900 K": 0.0052}, "b": {"600 K": 4.2e-05, "900 K": 0.006}, "c": {"600 K": 3.6e-07, "900 K": 5.2e-05}}, "undoped_carriers_of_each_sign_per_cm3": {"600 K": 230000000000000.0, "900 K": 3.8e+16}, "fermi_level_below_the_valence_band_top_eV": {"300 K": [-0.1, -0.03, 0.04, 0.21], "600 K": [-0.26, -0.14, -0.01, 0.19], "900 K": [-0.44, -0.26, -0.08, 0.15]}, "conductivity_mass_in_electron_masses": {"300 K": [0.57, 0.57, 0.61, 0.87], "600 K": [0.68, 0.69, 0.71, 0.93], "900 K": [0.82, 0.83, 0.85, 1.0]}, "seebeck_mass_in_electron_masses": {"300 K": [1.5, 1.5, 1.5, 1.4], "600 K": [1.5, 1.5, 1.5, 1.7], "900 K": [1.6, 1.7, 1.7, 1.9]}, "highest_power_factor_over_relaxation_time_1e10_W_per_m_K2_s": {"300 K": 13, "600 K": 29, "900 K": 54}, "doping_at_that_power_factor_per_cm3": {"300 K": 1e+20, "600 K": 4e+20, "900 K": 1e+21}, "seebeck_coefficient_at_that_power_factor_microvolt_per_K": {"300 K": 146, "600 K": 151, "900 K": 141}, "gap_of_these_bands_eV": 1.39}, "structure": {"cell": {"a": 3.968, "b": 7.862, "c": 10.181}, "sites": [["K", "4i", 0, 0, 0.2946], ["Pt", "2b", 0, 0.5, 0.5], ["Te", "4g", 0, 0.2234, 0]], "relaxed_in": "r²SCAN+rVV10", "starting_structure": "a calculated one from the Materials Project"}, "ground_state": {"method": "r²SCAN+rVV10", "program": "dft", "energy_above_hull_meV_per_atom": 0, "magnetic_order": "none"}, "notes_on_the_results": {"notes": ["HSE06's levels were calculated at every k-point. A rough fit to them, from r²SCAN's bands, served only to choose the first of those k-points.", "The bands have a gap of 1.39 eV, against a gap of 0.98 eV in r²SCAN with spin–orbit coupling.", "Within 0.3 eV of their top, the valence bands have maxima at Γ (one valley), at the zone-boundary point k = (0, 0, 1) (one valley, 0.21 eV lower) and at the zone-boundary point k = (0.5, 0.5, 0.5) (2 valleys, 0.27 eV lower). Here k is in the reciprocal axes of the conventional cell. Valleys with a barrier of under 15 meV between them count as one. Where two bands cross, the interpolation can make the crossing look like a valley.", "The sums count the calculated bands' states within 1.2 eV of the band edges, with BoltzTraP2's limit on the Fermi function's argument (fd._FD_XMAX) set to 60. For the second set, our script finds the mean squared velocity at each energy in bins of 0.005 meV, on up to eight randomly shifted k-meshes.", "BoltzTraP2 interpolated the bands from 526 k-points that symmetry leaves distinct, and misses further points near the edges by about 1 meV. As a check, the sums were repeated with those further points in the interpolation, with other random shifts. That changes the given tables of Seebeck coefficients and conductivities by 1% or less, with a coefficient's size taken as at least 86 μV/K and at most 500.", "The undoped values hang on the gap, and the coefficient above all on the assumption that electrons and holes have the same relaxation time. At 600 and 900 K they hold only for a perfect crystal, since a real one's defects can outnumber so few carriers. At 300 K so few carriers cross the gap that they aren't given.", "The values without an axis are for grains of all orientations side by side. It can conduct under 5% as well along c as it does at best, so the coefficient there is of little use, and a few carriers of the other sign can set it.", "The highest power factor is sought among the dopings of 10¹⁷ to 10²¹ per cm³ that give the coefficient the carriers' own sign, and leave the Fermi level within 0.5 eV of the gap. At 900 K it is still rising at one of those limits."]}, "run_times": {"this_property": ["r²SCAN single point, 2 runs (5 atoms): 5 s (72 k-points) and 13 s (288 k-points) on 4 vCPUs (Intel Xeon).", "r²SCAN single point with band energies, 3 runs (5 atoms, 72 k-points): from 3 s (bands at 20 k-points) to 17 s (bands at 78 k-points) on 4 vCPUs, summing to 26 s.", "r²SCAN+SOC single point with band energies, 7 runs (5 atoms, 72 k-points): from 7 s (bands at 54 k-points) to 19 s (bands at 129 k-points) on 16 vCPUs (AMD EPYC), summing to 91 s.", "r²SCAN+SOC single point with band energies, 2 runs (5 atoms, 72 k-points): 18 s (bands at 4 k-points) and 19 s (bands at 12 k-points) on 4 vCPUs (Intel Xeon).", "Gaussian-process model of a hybrid's correction to the bands, 5 runs: 1 to 2 s each on 4 vCPUs (Intel Xeon), summing to 7 s.", "HSE06+SOC single point with band energies, 4 runs (5 atoms, 45 k-points, light settings): from 47 s (bands at 20 k-points) to 64 s (bands at 16 k-points) on 16 vCPUs (AMD EPYC), summing to 3.7 min.", "HSE06+SOC single point with band energies, 5 runs (5 atoms, 45 k-points, light settings): from 2.2 min (bands at 46 k-points) to 13 min (bands at 197 k-points) on 16 vCPUs (Intel Xeon), summing to 39 min.", "BoltzTraP2, band interpolation and Boltzmann transport, 2 runs (5 atoms, 4 bands): 10 s (566 irreducible k-points) and 14 s (526 irreducible k-points) on 4 vCPUs (AMD EPYC).", "BoltzTraP2, band interpolation and search for valleys (5 atoms, 4 bands, 526 irreducible k-points): 7 s on 4 vCPUs (AMD EPYC).", "Together these used 12 vCPU-hours."]}}